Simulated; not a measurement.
{"material": "amorphous Al₀.₅B₀.₅O₀.₉₁N₀.₃₉ on 4H-SiC", "family": "amorphous insulators on GaN and silicon carbide", "design": {"channel": "4H-SiC", "host": "B", "guest": "Al", "share": 0.5, "nitrogen": 0.3}, "what": "one periodic stack of amorphous Al₀.₅B₀.₅O₀.₉₁N₀.₃₉ and 4H-SiC(0001), with two interfaces", "formula": "Al27B27C120H24N24O57Si120", "method": "Quenched from the melt with the learned potential PET-MAD, and partly relaxed in r²SCAN with the channel's inner planes held. The barriers use this stack's line-up, HSE06 edges for the channel, and dielectric-dependent PBE0 edges for the vibrating glass. The channel is two mirrored halves, whose backs are capped with hydrogen and face each other across a gap.", "check_against_measurements": {"summary": "Barriers for holes were compared with 18 photoemission values from three groups, mostly of simple oxides on GaN. A change of insulator within one group's values was 0.63 eV off, against 1.03 eV for predicting no change, but among the metal oxides alone it was hardly better than predicting no change. Barriers for electrons failed the same check (1.6 eV off, no better than no change), and oxynitrides, the interface's own dipole and the other properties are unchecked.", "properties": {"barrier for holes": {"bar": "missed, with an error in a change of 0.63 eV, where 0.5 was allowed and predicting no change gives 1.03", "least_change_taken_as_resolved": "0.65 eV"}}, "failed": {"barrier for electrons": "an error in a change of 1.63 eV, against a bar of 0.50 and 1.60 for predicting no change"}}, "known_limit": "Against 12 measured cases on GaN and SiC, ten of this method's conduction edges were within about 0.8 eV, as often high as low. MgO's was about 3 eV too low, and that of an oxide of Al and Ti 1.5 eV too high. So a change in the barrier for electrons between insulators was no better than predicting none.", "caveats": ["By our own rule, a cell is partly crystallised if its cations' strongest Bragg peak is over half a perfect crystal's. Glassy ones have 0.15 to 0.4 of it, and some lie between.", "The hybrid's gaps of these glasses can miss those of real films by about 2 eV either way. Silica's is 9.9 eV against a measured 8.9 (Afanas'ev and Stesmans, 2000), and MgO's barriers on GaN are 2.3 eV for holes and 0.1 for electrons, against a measured 1.2 and 2.8 (Supardan and colleagues, 2019)."], "against_photoemission": "This very pair wasn't compared. In the check's Al₂O₃ on 4H-SiC, the insulator's conduction edge over the channel's valence edge is 0.82 eV below one group's measured value, and the barrier for holes is 0.71 eV above one group's measured value. In the check's Al₂Hf₂O₇ on 4H-SiC, the insulator's conduction edge over the channel's valence edge is 0.24 eV below one group's measured value, and the barrier for holes is 1.01 eV above one group's measured value. Nitrogen moves the valence edge, and this design may miss by another amount.", "quench_ps": 13.8, "partly_crystallised": false, "strongest_bragg_peak_of_the_cations": 0.182, "barriers_ev": {"electrons": 1.752, "holes": 1.898}, "r2scan_gap_at_one_k_point_ev": 2.71, "largest_force_left_ev_angstrom": 0.03, "structure_from_learned_potential": {"lattice_angstrom": [[9.228, 5.328, 0.0], [-9.228, 5.328, 0.0], [0.0, 0.0, 45.601]], "sites_fractional": [["Si", 0.006, 0.5059, 0.6021], ["Si", 0.1606, 0.8314, 0.6008], ["Si", 0.0042, 0.0059, 0.6026], ["Si", 0.1679, 0.3355, 0.6009], ["Si", 0.3355, 0.6726, 0.6011], ["Si", 0.3374, 0.1655, 0.5992], ["Si", 0.4992, 0.5007, 0.5984], ["Si", 0.6676, 0.8405, 0.5987], ["Si", 0.4984, 0.0042, 0.6019], ["Si", 0.6699, 0.3388, 0.6006], ["Si", 0.8316, 0.6751, 0.6021], ["Si", 0.8347, 0.1735, 0.6006], ["C", 0.1685, 0.6695, 0.5867], ["C", 0.3313, 0.9978, 0.5871], ["C", 0.1709, 0.1694, 0.5878], ["C", 0.3336, 0.5034, 0.5872], ["C", 0.5005, 0.8399, 0.5872], ["C", 0.502, 0.335, 0.5865], ["C", 0.6653, 0.6704, 0.5865], ["C", 0.8376, 0.0062, 0.5877], ["C", 0.6653, 0.1702, 0.5872], ["C", 0.8365, 0.5068, 0.589], ["C", 0.9974, 0.8373, 0.5874], ["C", 0.0025, 0.3376, 0.5873], ["Si", 0.1668, 0.6669, 0.5458], ["Si", 0.3329, 0.999, 0.5457], ["Si", 0.1669, 0.1666, 0.5459], ["Si", 0.3328, 0.5006, 0.5456], ["Si", 0.4995, 0.8347, 0.5457], ["Si", 0.5004, 0.3333, 0.5451], ["Si", 0.6668, 0.6674, 0.5453], ["Si", 0.8347, 0.0012, 0.5459], ["Si", 0.6661, 0.1671, 0.5458], ["Si", 0.8343, 0.5015, 0.5464], ["Si", 0.9992, 0.834, 0.546], ["Si", 0.0006, 0.3344, 0.5459], ["C", 0.1667, 0.5, 0.5321], ["C", 0.3333, 0.8333, 0.5321], ["C", 0.1667, 1.0, 0.5321], ["C", 0.3333, 0.3333, 0.5321], ["C", 0.5, 0.6667, 0.5321], ["C", 0.5, 0.1667, 0.5321], ["C", 0.6667, 0.5, 0.5321], ["C", 0.8333, 0.8333, 0.5321], ["C", 0.6667, 1.0, 0.5321], ["C", 0.8333, 0.3333, 0.5321], ["C", 0.0, 0.6667, 0.5321], ["C", 0.0, 0.1667, 0.5321], ["Si", 0.1667, 0.5, 0.4905], ["Si", 0.3333, 0.8333, 0.4905], ["Si", 0.1667, 1.0, 0.4905], ["Si", 0.3333, 0.3333, 0.4905], ["Si", 0.5, 0.6667, 0.4905], ["Si", 0.5, 0.1667, 0.4905], ["Si", 0.6667, 0.5, 0.4905], ["Si", 0.8333, 0.8333, 0.4905], ["Si", 0.6667, 1.0, 0.4905], ["Si", 0.8333, 0.3333, 0.4905], ["Si", 0.0, 0.6667, 0.4905], ["Si", 0.0, 0.1667, 0.4905], ["C", 0.1667, 0.6667, 0.4767], ["C", 0.3333, 0.0, 0.4767], ["C", 0.1667, 0.1667, 0.4767], ["C", 0.3333, 0.5, 0.4767], ["C", 0.5, 0.8333, 0.4767], ["C", 0.5, 0.3333, 0.4767], ["C", 0.6667, 0.6667, 0.4767], ["C", 0.8333, 0.0, 0.4767], ["C", 0.6667, 0.1667, 0.4767], ["C", 0.8333, 0.5, 0.4767], ["C", 0.0, 0.8333, 0.4767], ["C", 0.0, 0.3333, 0.4767], ["Si", 0.1667, 0.6667, 0.4353], ["Si", 0.3333, 0.0, 0.4353], ["Si", 0.1667, 0.1667, 0.4353], ["Si", 0.3333, 0.5, 0.4353], ["Si", 0.5, 0.8333, 0.4353], ["Si", 0.5, 0.3333, 0.4353], ["Si", 0.6667, 0.6667, 0.4353], ["Si", 0.8333, 0.0, 0.4353], ["Si", 0.6667, 0.1667, 0.4353], ["Si", 0.8333, 0.5, 0.4353], ["Si", 0.0, 0.8333, 0.4353], ["Si", 0.0, 0.3333, 0.4353], ["C", 1.0, 0.5, 0.4216], ["C", 0.1667, 0.8333, 0.4216], ["C", 0.0, 0.0, 0.4216], ["C", 0.1667, 0.3333, 0.4216], ["C", 0.3333, 0.6667, 0.4216], ["C", 0.3333, 0.1667, 0.4216], ["C", 0.5, 0.5, 0.4216], ["C", 0.6667, 0.8333, 0.4216], ["C", 0.5, 1.0, 0.4216], ["C", 0.6667, 0.3333, 0.4216], ["C", 0.8333, 0.6667, 0.4216], ["C", 0.8333, 0.1667, 0.4216], ["Si", 1.0, 0.5, 0.3801], ["Si", 0.1667, 0.8333, 0.3801], ["Si", 0.0, 0.0, 0.3801], ["Si", 0.1667, 0.3333, 0.3801], ["Si", 0.3333, 0.6667, 0.3801], ["Si", 0.3333, 0.1667, 0.3801], ["Si", 0.5, 0.5, 0.3801], ["Si", 0.6667, 0.8333, 0.3801], ["Si", 0.5, 1.0, 0.3801], ["Si", 0.6667, 0.3333, 0.3801], ["Si", 0.8333, 0.6667, 0.3801], ["Si", 0.8333, 0.1667, 0.3801], ["C", 0.1667, 0.6667, 0.3663], ["C", 0.3333, 0.0, 0.3663], ["C", 0.1667, 0.1667, 0.3663], ["C", 0.3333, 0.5, 0.3663], ["C", 0.5, 0.8333, 0.3663], ["C", 0.5, 0.3333, 0.3663], ["C", 0.6667, 0.6667, 0.3663], ["C", 0.8333, 0.0, 0.3663], ["C", 0.6667, 0.1667, 0.3663], ["C", 0.8333, 0.5, 0.3663], ["C", 0.0, 0.8333, 0.3663], ["C", 0.0, 0.3333, 0.3663], ["H", 0.1667, 0.6667, 0.3428], ["H", 0.3333, 0.0, 0.3428], ["H", 0.1667, 0.1667, 0.3428], ["H", 0.3333, 0.5, 0.3428], ["H", 0.5, 0.8333, 0.3428], ["H", 0.5, 0.3333, 0.3428], ["H", 0.6667, 0.6667, 0.3428], ["H", 0.8333, 0.0, 0.3428], ["H", 0.6667, 0.1667, 0.3428], ["H", 0.8333, 0.5, 0.3428], ["H", 0.0, 0.8333, 0.3428], ["H", 0.0, 0.3333, 0.3428], ["Si", 0.9977, 0.504, 0.0013], ["Si", 0.1679, 0.8378, 0.9982], ["Si", 0.0052, 0.0065, 0.9989], ["Si", 0.1608, 0.3425, 0.0005], ["Si", 0.3344, 0.6724, 0.9999], ["Si", 0.3358, 0.1731, 0.9986], ["Si", 0.4937, 0.4931, 0.0007], ["Si", 0.6678, 0.8266, 0.0013], ["Si", 0.512, 0.0023, 0.9995], ["Si", 0.667, 0.3349, 0.9997], ["Si", 0.8317, 0.6695, 0.0032], ["Si", 0.8351, 0.1689, 0.999], ["C", 0.1671, 0.6721, 0.0137], ["C", 0.3389, 0.0033, 0.0109], ["C", 0.1678, 0.1731, 0.0132], ["C", 0.3325, 0.5037, 0.0138], ["C", 0.5041, 0.8352, 0.0141], ["C", 0.5006, 0.3322, 0.0143], ["C", 0.6626, 0.6606, 0.0152], ["C", 0.8354, 0.0004, 0.0128], ["C", 0.6701, 0.1697, 0.0133], ["C", 0.8315, 0.5027, 0.0142], ["C", 0.002, 0.8381, 0.0133], ["C", 0.9942, 0.3353, 0.0151], ["Si", 0.1671, 0.668, 0.055], ["Si", 0.3346, 0.0005, 0.0542], ["Si", 0.1667, 0.168, 0.0548], ["Si", 0.333, 0.5006, 0.0551], ["Si", 0.5006, 0.8338, 0.0553], ["Si", 0.4998, 0.3327, 0.0554], ["Si", 0.6653, 0.6651, 0.0561], ["Si", 0.8344, 0.0007, 0.0548], ["Si", 0.6673, 0.1671, 0.055], ["Si", 0.8327, 0.5, 0.0556], ["Si", 0.0009, 0.8348, 0.0552], ["Si", 0.9986, 0.3331, 0.0556], ["C", 0.1667, 0.5, 0.0689], ["C", 0.3333, 0.8333, 0.0689], ["C", 0.1667, 1.0, 0.0689], ["C", 0.3333, 0.3333, 0.0689], ["C", 0.5, 0.6667, 0.0689], ["C", 0.5, 0.1667, 0.0689], ["C", 0.6667, 0.5, 0.0689], ["C", 0.8333, 0.8333, 0.0689], ["C", 0.6667, 1.0, 0.0689], ["C", 0.8333, 0.3333, 0.0689], ["C", 0.0, 0.6667, 0.0689], ["C", 0.0, 0.1667, 0.0689], ["Si", 0.1667, 0.5, 0.1104], ["Si", 0.3333, 0.8333, 0.1104], ["Si", 0.1667, 1.0, 0.1104], ["Si", 0.3333, 0.3333, 0.1104], ["Si", 0.5, 0.6667, 0.1104], ["Si", 0.5, 0.1667, 0.1104], ["Si", 0.6667, 0.5, 0.1104], ["Si", 0.8333, 0.8333, 0.1104], ["Si", 0.6667, 1.0, 0.1104], ["Si", 0.8333, 0.3333, 0.1104], ["Si", 0.0, 0.6667, 0.1104], ["Si", 0.0, 0.1667, 0.1104], ["C", 0.1667, 0.6667, 0.1243], ["C", 0.3333, 0.0, 0.1243], ["C", 0.1667, 0.1667, 0.1243], ["C", 0.3333, 0.5, 0.1243], ["C", 0.5, 0.8333, 0.1243], ["C", 0.5, 0.3333, 0.1243], ["C", 0.6667, 0.6667, 0.1243], ["C", 0.8333, 0.0, 0.1243], ["C", 0.6667, 0.1667, 0.1243], ["C", 0.8333, 0.5, 0.1243], ["C", 0.0, 0.8333, 0.1243], ["C", 0.0, 0.3333, 0.1243], ["Si", 0.1667, 0.6667, 0.1657], ["Si", 0.3333, 0.0, 0.1657], ["Si", 0.1667, 0.1667, 0.1657], ["Si", 0.3333, 0.5, 0.1657], ["Si", 0.5, 0.8333, 0.1657], ["Si", 0.5, 0.3333, 0.1657], ["Si", 0.6667, 0.6667, 0.1657], ["Si", 0.8333, 0.0, 0.1657], ["Si", 0.6667, 0.1667, 0.1657], ["Si", 0.8333, 0.5, 0.1657], ["Si", 0.0, 0.8333, 0.1657], ["Si", 0.0, 0.3333, 0.1657], ["C", 1.0, 0.5, 0.1793], ["C", 0.1667, 0.8333, 0.1793], ["C", 0.0, 0.0, 0.1793], ["C", 0.1667, 0.3333, 0.1793], ["C", 0.3333, 0.6667, 0.1793], ["C", 0.3333, 0.1667, 0.1793], ["C", 0.5, 0.5, 0.1793], ["C", 0.6667, 0.8333, 0.1793], ["C", 0.5, 1.0, 0.1793], ["C", 0.6667, 0.3333, 0.1793], ["C", 0.8333, 0.6667, 0.1793], ["C", 0.8333, 0.1667, 0.1793], ["Si", 1.0, 0.5, 0.2209], ["Si", 0.1667, 0.8333, 0.2209], ["Si", 0.0, 0.0, 0.2209], ["Si", 0.1667, 0.3333, 0.2209], ["Si", 0.3333, 0.6667, 0.2209], ["Si", 0.3333, 0.1667, 0.2209], ["Si", 0.5, 0.5, 0.2209], ["Si", 0.6667, 0.8333, 0.2209], ["Si", 0.5, 1.0, 0.2209], ["Si", 0.6667, 0.3333, 0.2209], ["Si", 0.8333, 0.6667, 0.2209], ["Si", 0.8333, 0.1667, 0.2209], ["C", 0.1667, 0.6667, 0.2347], ["C", 0.3333, 0.0, 0.2347], ["C", 0.1667, 0.1667, 0.2347], ["C", 0.3333, 0.5, 0.2347], ["C", 0.5, 0.8333, 0.2347], ["C", 0.5, 0.3333, 0.2347], ["C", 0.6667, 0.6667, 0.2347], ["C", 0.8333, 0.0, 0.2347], ["C", 0.6667, 0.1667, 0.2347], ["C", 0.8333, 0.5, 0.2347], ["C", 0.0, 0.8333, 0.2347], ["C", 0.0, 0.3333, 0.2347], ["H", 0.1667, 0.6667, 0.2582], ["H", 0.3333, 0.0, 0.2582], ["H", 0.1667, 0.1667, 0.2582], ["H", 0.3333, 0.5, 0.2582], ["H", 0.5, 0.8333, 0.2582], ["H", 0.5, 0.3333, 0.2582], ["H", 0.6667, 0.6667, 0.2582], ["H", 0.8333, 0.0, 0.2582], ["H", 0.6667, 0.1667, 0.2582], ["H", 0.8333, 0.5, 0.2582], ["H", 0.0, 0.8333, 0.2582], ["H", 0.0, 0.3333, 0.2582], ["N", 0.6724, 0.3928, 0.7619], ["N", 0.6905, 0.1725, 0.748], ["O", 0.2533, 0.4258, 0.8842], ["O", 0.7456, 0.7158, 0.8453], ["Al", 0.7448, 0.9587, 0.886], ["Al", 0.9303, 0.6152, 0.9414], ["Al", 0.1975, 0.0174, 0.9415], ["O", 0.3743, 0.3345, 0.7797], ["B", 0.8735, 0.6548, 0.723], ["B", 0.437, 0.1048, 0.6523], ["Al", 0.7394, 0.784, 0.7618], ["B", 0.5314, 0.8584, 0.7292], ["Al", 0.1842, 0.5845, 0.6592], ["Al", 0.8636, 0.4999, 0.7726], ["Al", 0.7309, 0.6003, 0.8177], ["N", 0.3522, 0.6985, 0.9634], ["O", 0.9787, 0.7693, 0.9141], ["B", 0.6354, 0.6836, 0.863], ["N", 0.1795, 0.7256, 0.81], ["B", 0.1252, 0.9638, 0.713], ["Al", 0.4102, 0.6213, 0.8819], ["O", 0.6573, 0.8348, 0.6349], ["N", 0.4558, 0.1944, 0.7376], ["Al", 0.646, 0.6697, 0.6536], ["Al", 0.6008, 0.6544, 0.7111], ["B", 0.6049, 0.2524, 0.7501], ["B", 0.9349, 0.066, 0.782], ["N", 0.8956, 0.61, 0.8067], ["O", 0.6657, 0.3289, 0.9643], ["O", 0.4415, 0.8817, 0.7144], ["B", 0.3208, 0.4084, 0.7993], ["O", 0.4087, 0.706, 0.9148], ["O", 0.6, 0.7827, 0.8743], ["Al", 0.183, 0.6042, 0.7808], ["O", 0.0914, 0.2137, 0.9118], ["O", 0.7294, 0.2785, 0.821], ["B", 0.6852, 0.3526, 0.9343], ["O", 0.6691, 0.9804, 0.9212], ["O", 0.7919, 0.4745, 0.9228], ["O", 0.7368, 0.7132, 0.9214], ["B", 0.8602, 0.4768, 0.6918], ["Al", 0.2334, 0.2045, 0.7558], ["B", 0.1103, 0.8342, 0.8943], ["N", 0.4231, 0.2101, 0.8745], ["B", 0.3302, 0.0493, 0.8781], ["Al", 0.2473, 0.7763, 0.718], ["O", 0.8126, 0.688, 0.6379], ["Al", 0.1974, 0.4402, 0.8477], ["O", 0.0253, 0.0258, 0.9614], ["O", 0.1417, 0.8221, 0.6356], ["N", 0.3273, 0.3975, 0.8292], ["O", 0.9456, 0.1686, 0.7235], ["N", 0.1028, 0.1878, 0.6811], ["Al", 0.4458, 0.3652, 0.8525], ["O", 0.1218, 0.0744, 0.729], ["N", 0.0273, 0.3483, 0.8307], ["O", 0.3517, 0.962, 0.8589], ["O", 0.025, 0.5178, 0.6376], ["O", 0.8239, 0.6768, 0.9657], ["B", 0.0367, 0.6774, 0.8106], ["B", 0.382, 0.3334, 0.9497], ["Al", 0.7974, 0.1811, 0.7129], ["N", 0.1308, 0.3578, 0.9642], ["B", 0.6993, 0.0609, 0.9472], ["O", 0.1729, 0.3355, 0.6362], ["O", 0.7778, 0.0839, 0.8605], ["O", 0.7761, 0.7071, 0.7284], ["N", 0.3291, 0.1887, 0.9608], ["O", 0.1773, 0.7112, 0.6833], ["O", 0.1015, 0.7421, 0.8735], ["O", 0.8853, 0.9258, 0.7781], ["N", 0.616, 0.8184, 0.741], ["O", 0.1851, 0.8933, 0.7268], ["Al", 0.7161, 0.2123, 0.6595], ["O", 0.5125, 0.4973, 0.6349], ["N", 0.0671, 0.9347, 0.684], ["Al", 0.842, 0.2123, 0.8344], ["O", 0.5829, 0.2442, 0.9168], ["O", 0.3405, 0.6787, 0.637], ["N", 0.0018, 0.5155, 0.964], ["O", 0.1863, 0.4497, 0.6809], ["N", 0.2179, 0.9786, 0.9018], ["Al", 0.547, 0.4603, 0.7639], ["B", 0.0617, 0.048, 0.6673], ["B", 0.1515, 0.3232, 0.6664], ["O", 0.5604, 0.9982, 0.9627], ["B", 0.8687, 0.8067, 0.9083], ["O", 0.6867, 0.3256, 0.8697], ["O", 0.0157, 0.0207, 0.6382], ["O", 0.6509, 0.6259, 0.785], ["B", 0.6765, 0.3349, 0.8398], ["N", 0.5009, 0.0202, 0.6416], ["O", 0.2476, 0.6447, 0.7427], ["Al", 0.2912, 0.4976, 0.7421], ["O", 0.0008, 0.4516, 0.7737], ["N", 0.6643, 0.7933, 0.9643], ["B", 0.7599, 0.1494, 0.7699], ["B", 0.225, 0.3273, 0.9068], ["O", 0.2993, 0.6418, 0.8552], ["N", 0.8329, 0.151, 0.9603], ["Al", 0.5426, 0.3777, 0.6602], ["N", 0.8963, 0.6169, 0.6933], ["Al", 0.247, 0.7772, 0.8497], ["B", 0.735, 0.7273, 0.9512], ["B", 0.5648, 0.2597, 0.8873], ["O", 0.8878, 0.9218, 0.8939], ["O", 0.3483, 0.3625, 0.9224], ["O", 0.1571, 0.8558, 0.9624], ["B", 0.0806, 0.1925, 0.7137], ["O", 0.8272, 0.1851, 0.6356], ["O", 0.6893, 0.0608, 0.6842], ["O", 0.5263, 0.5451, 0.8712], ["O", 0.6107, 0.4163, 0.8301], ["O", 0.1642, 0.5341, 0.9266], ["Al", 0.044, 0.7634, 0.6684], ["N", 0.8471, 0.1366, 0.7896], ["O", 0.2035, 0.3166, 0.7301], ["B", 0.0919, 0.4628, 0.9527], ["O", 0.4723, 0.5284, 0.7362], ["N", 0.8153, 0.3374, 0.691], ["O", 0.5775, 0.7477, 0.6816], ["Al", 0.528, 0.8205, 0.9443], ["O", 0.6063, 0.5303, 0.6836], ["O", 0.6647, 0.3374, 0.638], ["N", 0.4787, 0.191, 0.6798], ["O", 0.3682, 0.1649, 0.6355], ["O", 0.0816, 0.171, 0.7811], ["O", 0.9404, 0.6373, 0.7459], ["Al", 0.58, 0.9023, 0.6633], ["B", 0.4589, 0.1798, 0.709], ["Al", 0.0471, 0.3269, 0.7921], ["O", 0.4764, 0.4612, 0.965], ["B", 0.2966, 0.6374, 0.9358], ["Al", 0.0138, 0.1813, 0.9465], ["N", 0.2516, 0.4745, 0.7828]]}, "structure_after_r2scan": {"lattice_angstrom": [[9.228, 5.328, 0.0], [-9.228, 5.328, 0.0], [0.0, 0.0, 45.601]], "sites_fractional": [["Si", 0.0062, 0.5027, 0.6023], ["Si", 0.1602, 0.8285, 0.6009], ["Si", 0.0033, 0.0022, 0.6025], ["Si", 0.1668, 0.3317, 0.6011], ["Si", 0.3354, 0.6698, 0.6012], ["Si", 0.3363, 0.1632, 0.599], ["Si", 0.4984, 0.4974, 0.5984], ["Si", 0.6671, 0.8362, 0.5988], ["Si", 0.4979, 0.0013, 0.6014], ["Si", 0.6695, 0.3356, 0.6005], ["Si", 0.8308, 0.6714, 0.6021], ["Si", 0.8335, 0.1697, 0.6008], ["C", 0.1685, 0.6672, 0.5868], ["C", 0.3303, 0.9953, 0.5869], ["C", 0.1698, 0.1668, 0.5877], ["C", 0.3326, 0.5003, 0.5874], ["C", 0.5004, 0.8367, 0.5872], ["C", 0.5016, 0.3325, 0.5863], ["C", 0.6647, 0.6671, 0.5864], ["C", 0.8365, 0.0028, 0.5878], ["C", 0.6652, 0.1677, 0.587], ["C", 0.8365, 0.5039, 0.5891], ["C", 0.9972, 0.8344, 0.5874], ["C", 0.0016, 0.3343, 0.5875], ["Si", 0.1669, 0.6665, 0.5459], ["Si", 0.3326, 0.9984, 0.5457], ["Si", 0.1669, 0.1662, 0.546], ["Si", 0.3326, 0.5001, 0.5458], ["Si", 0.4995, 0.8342, 0.5457], ["Si", 0.5004, 0.3329, 0.5452], ["Si", 0.6667, 0.6669, 0.5453], ["Si", 0.8345, 0.0006, 0.5461], ["Si", 0.6661, 0.1667, 0.5458], ["Si", 0.8345, 0.501, 0.5465], ["Si", 0.9991, 0.8334, 0.5461], ["Si", 0.0005, 0.3338, 0.5461], ["C", 0.1667, 0.5, 0.5321], ["C", 0.3333, 0.8333, 0.5321], ["C", 0.1667, 1.0, 0.5321], ["C", 0.3333, 0.3333, 0.5321], ["C", 0.5, 0.6667, 0.5321], ["C", 0.5, 0.1667, 0.5321], ["C", 0.6667, 0.5, 0.5321], ["C", 0.8333, 0.8333, 0.5321], ["C", 0.6667, 1.0, 0.5321], ["C", 0.8333, 0.3333, 0.5321], ["C", 0.0, 0.6667, 0.5321], ["C", 0.0, 0.1667, 0.5321], ["Si", 0.1667, 0.5, 0.4905], ["Si", 0.3333, 0.8333, 0.4905], ["Si", 0.1667, 1.0, 0.4905], ["Si", 0.3333, 0.3333, 0.4905], ["Si", 0.5, 0.6667, 0.4905], ["Si", 0.5, 0.1667, 0.4905], ["Si", 0.6667, 0.5, 0.4905], ["Si", 0.8333, 0.8333, 0.4905], ["Si", 0.6667, 1.0, 0.4905], ["Si", 0.8333, 0.3333, 0.4905], ["Si", 0.0, 0.6667, 0.4905], ["Si", 0.0, 0.1667, 0.4905], ["C", 0.1667, 0.6667, 0.4767], ["C", 0.3333, 0.0, 0.4767], ["C", 0.1667, 0.1667, 0.4767], ["C", 0.3333, 0.5, 0.4767], ["C", 0.5, 0.8333, 0.4767], ["C", 0.5, 0.3333, 0.4767], ["C", 0.6667, 0.6667, 0.4767], ["C", 0.8333, 0.0, 0.4767], ["C", 0.6667, 0.1667, 0.4767], ["C", 0.8333, 0.5, 0.4767], ["C", 0.0, 0.8333, 0.4767], ["C", 0.0, 0.3333, 0.4767], ["Si", 0.1667, 0.6667, 0.4353], ["Si", 0.3333, 0.0, 0.4353], ["Si", 0.1667, 0.1667, 0.4353], ["Si", 0.3333, 0.5, 0.4353], ["Si", 0.5, 0.8333, 0.4353], ["Si", 0.5, 0.3333, 0.4353], ["Si", 0.6667, 0.6667, 0.4353], ["Si", 0.8333, 0.0, 0.4353], ["Si", 0.6667, 0.1667, 0.4353], ["Si", 0.8333, 0.5, 0.4353], ["Si", 0.0, 0.8333, 0.4353], ["Si", 0.0, 0.3333, 0.4353], ["C", 1.0, 0.5, 0.4216], ["C", 0.1667, 0.8333, 0.4216], ["C", 0.0, 0.0, 0.4216], ["C", 0.1667, 0.3333, 0.4216], ["C", 0.3333, 0.6667, 0.4216], ["C", 0.3333, 0.1667, 0.4216], ["C", 0.5, 0.5, 0.4216], ["C", 0.6667, 0.8333, 0.4216], ["C", 0.5, 1.0, 0.4216], ["C", 0.6667, 0.3333, 0.4216], ["C", 0.8333, 0.6667, 0.4216], ["C", 0.8333, 0.1667, 0.4216], ["Si", 1.0, 0.5, 0.3801], ["Si", 0.1667, 0.8333, 0.3801], ["Si", 0.0, 0.0, 0.3801], ["Si", 0.1667, 0.3333, 0.3801], ["Si", 0.3333, 0.6667, 0.3801], ["Si", 0.3333, 0.1667, 0.3801], ["Si", 0.5, 0.5, 0.3801], ["Si", 0.6667, 0.8333, 0.3801], ["Si", 0.5, 1.0, 0.3801], ["Si", 0.6667, 0.3333, 0.3801], ["Si", 0.8333, 0.6667, 0.3801], ["Si", 0.8333, 0.1667, 0.3801], ["C", 0.1667, 0.6667, 0.3663], ["C", 0.3333, 0.0, 0.3663], ["C", 0.1667, 0.1667, 0.3663], ["C", 0.3333, 0.5, 0.3663], ["C", 0.5, 0.8333, 0.3663], ["C", 0.5, 0.3333, 0.3663], ["C", 0.6667, 0.6667, 0.3663], ["C", 0.8333, 0.0, 0.3663], ["C", 0.6667, 0.1667, 0.3663], ["C", 0.8333, 0.5, 0.3663], ["C", 0.0, 0.8333, 0.3663], ["C", 0.0, 0.3333, 0.3663], ["H", 0.1667, 0.6667, 0.3428], ["H", 0.3333, 0.0, 0.3428], ["H", 0.1667, 0.1667, 0.3428], ["H", 0.3333, 0.5, 0.3428], ["H", 0.5, 0.8333, 0.3428], ["H", 0.5, 0.3333, 0.3428], ["H", 0.6667, 0.6667, 0.3428], ["H", 0.8333, 0.0, 0.3428], ["H", 0.6667, 0.1667, 0.3428], ["H", 0.8333, 0.5, 0.3428], ["H", 0.0, 0.8333, 0.3428], ["H", 0.0, 0.3333, 0.3428], ["Si", 0.9965, 0.5007, 0.0011], ["Si", 0.1676, 0.8358, 0.9983], ["Si", 0.0037, 0.0023, 0.9992], ["Si", 0.1599, 0.339, 0.0003], ["Si", 0.3327, 0.6689, 0.9998], ["Si", 0.3343, 0.17, 0.9986], ["Si", 0.4933, 0.4905, 0.0008], ["Si", 0.6668, 0.8234, 0.0012], ["Si", 0.5104, 0.999, 0.9994], ["Si", 0.6644, 0.3304, 0.9999], ["Si", 0.8306, 0.6659, 0.0031], ["Si", 0.8337, 0.1656, 0.9989], ["C", 0.1658, 0.6691, 0.0136], ["C", 0.3386, 0.0011, 0.0112], ["C", 0.1665, 0.1698, 0.0132], ["C", 0.3318, 0.5009, 0.0137], ["C", 0.5025, 0.8321, 0.014], ["C", 0.4995, 0.3296, 0.0145], ["C", 0.6622, 0.6581, 0.0153], ["C", 0.8341, 0.9977, 0.0128], ["C", 0.6689, 0.1666, 0.0133], ["C", 0.8299, 0.4991, 0.0141], ["C", 0.0005, 0.8346, 0.0133], ["C", 0.9937, 0.3327, 0.015], ["Si", 0.1668, 0.6676, 0.0549], ["Si", 0.3349, 0.0002, 0.0542], ["Si", 0.1665, 0.1675, 0.0548], ["Si", 0.3328, 0.5, 0.0551], ["Si", 0.5003, 0.8332, 0.0552], ["Si", 0.4996, 0.3322, 0.0554], ["Si", 0.6652, 0.6646, 0.056], ["Si", 0.834, 0.0, 0.0548], ["Si", 0.6672, 0.1666, 0.055], ["Si", 0.8324, 0.4993, 0.0555], ["Si", 0.0005, 0.8341, 0.0551], ["Si", 0.9983, 0.3327, 0.0555], ["C", 0.1667, 0.5, 0.0689], ["C", 0.3333, 0.8333, 0.0689], ["C", 0.1667, 1.0, 0.0689], ["C", 0.3333, 0.3333, 0.0689], ["C", 0.5, 0.6667, 0.0689], ["C", 0.5, 0.1667, 0.0689], ["C", 0.6667, 0.5, 0.0689], ["C", 0.8333, 0.8333, 0.0689], ["C", 0.6667, 1.0, 0.0689], ["C", 0.8333, 0.3333, 0.0689], ["C", 0.0, 0.6667, 0.0689], ["C", 0.0, 0.1667, 0.0689], ["Si", 0.1667, 0.5, 0.1104], ["Si", 0.3333, 0.8333, 0.1104], ["Si", 0.1667, 1.0, 0.1104], ["Si", 0.3333, 0.3333, 0.1104], ["Si", 0.5, 0.6667, 0.1104], ["Si", 0.5, 0.1667, 0.1104], ["Si", 0.6667, 0.5, 0.1104], ["Si", 0.8333, 0.8333, 0.1104], ["Si", 0.6667, 1.0, 0.1104], ["Si", 0.8333, 0.3333, 0.1104], ["Si", 0.0, 0.6667, 0.1104], ["Si", 0.0, 0.1667, 0.1104], ["C", 0.1667, 0.6667, 0.1243], ["C", 0.3333, 0.0, 0.1243], ["C", 0.1667, 0.1667, 0.1243], ["C", 0.3333, 0.5, 0.1243], ["C", 0.5, 0.8333, 0.1243], ["C", 0.5, 0.3333, 0.1243], ["C", 0.6667, 0.6667, 0.1243], ["C", 0.8333, 0.0, 0.1243], ["C", 0.6667, 0.1667, 0.1243], ["C", 0.8333, 0.5, 0.1243], ["C", 0.0, 0.8333, 0.1243], ["C", 0.0, 0.3333, 0.1243], ["Si", 0.1667, 0.6667, 0.1657], ["Si", 0.3333, 0.0, 0.1657], ["Si", 0.1667, 0.1667, 0.1657], ["Si", 0.3333, 0.5, 0.1657], ["Si", 0.5, 0.8333, 0.1657], ["Si", 0.5, 0.3333, 0.1657], ["Si", 0.6667, 0.6667, 0.1657], ["Si", 0.8333, 0.0, 0.1657], ["Si", 0.6667, 0.1667, 0.1657], ["Si", 0.8333, 0.5, 0.1657], ["Si", 0.0, 0.8333, 0.1657], ["Si", 0.0, 0.3333, 0.1657], ["C", 1.0, 0.5, 0.1793], ["C", 0.1667, 0.8333, 0.1793], ["C", 0.0, 0.0, 0.1793], ["C", 0.1667, 0.3333, 0.1793], ["C", 0.3333, 0.6667, 0.1793], ["C", 0.3333, 0.1667, 0.1793], ["C", 0.5, 0.5, 0.1793], ["C", 0.6667, 0.8333, 0.1793], ["C", 0.5, 1.0, 0.1793], ["C", 0.6667, 0.3333, 0.1793], ["C", 0.8333, 0.6667, 0.1793], ["C", 0.8333, 0.1667, 0.1793], ["Si", 1.0, 0.5, 0.2209], ["Si", 0.1667, 0.8333, 0.2209], ["Si", 0.0, 0.0, 0.2209], ["Si", 0.1667, 0.3333, 0.2209], ["Si", 0.3333, 0.6667, 0.2209], ["Si", 0.3333, 0.1667, 0.2209], ["Si", 0.5, 0.5, 0.2209], ["Si", 0.6667, 0.8333, 0.2209], ["Si", 0.5, 1.0, 0.2209], ["Si", 0.6667, 0.3333, 0.2209], ["Si", 0.8333, 0.6667, 0.2209], ["Si", 0.8333, 0.1667, 0.2209], ["C", 0.1667, 0.6667, 0.2347], ["C", 0.3333, 0.0, 0.2347], ["C", 0.1667, 0.1667, 0.2347], ["C", 0.3333, 0.5, 0.2347], ["C", 0.5, 0.8333, 0.2347], ["C", 0.5, 0.3333, 0.2347], ["C", 0.6667, 0.6667, 0.2347], ["C", 0.8333, 0.0, 0.2347], ["C", 0.6667, 0.1667, 0.2347], ["C", 0.8333, 0.5, 0.2347], ["C", 0.0, 0.8333, 0.2347], ["C", 0.0, 0.3333, 0.2347], ["H", 0.1667, 0.6667, 0.2582], ["H", 0.3333, 0.0, 0.2582], ["H", 0.1667, 0.1667, 0.2582], ["H", 0.3333, 0.5, 0.2582], ["H", 0.5, 0.8333, 0.2582], ["H", 0.5, 0.3333, 0.2582], ["H", 0.6667, 0.6667, 0.2582], ["H", 0.8333, 0.0, 0.2582], ["H", 0.6667, 0.1667, 0.2582], ["H", 0.8333, 0.5, 0.2582], ["H", 0.0, 0.8333, 0.2582], ["H", 0.0, 0.3333, 0.2582], ["N", 0.6649, 0.3699, 0.7619], ["N", 0.6846, 0.1501, 0.7481], ["O", 0.2482, 0.412, 0.8843], ["O", 0.7353, 0.696, 0.8437], ["Al", 0.7394, 0.942, 0.8862], ["Al", 0.9173, 0.5969, 0.9411], ["Al", 0.1948, 0.0126, 0.9415], ["O", 0.3637, 0.3114, 0.7793], ["B", 0.8676, 0.6353, 0.7223], ["B", 0.4328, 0.0972, 0.6517], ["Al", 0.732, 0.7598, 0.7618], ["B", 0.5247, 0.841, 0.7311], ["Al", 0.1863, 0.5764, 0.6595], ["Al", 0.8553, 0.4779, 0.772], ["Al", 0.7191, 0.5764, 0.8167], ["N", 0.3492, 0.6927, 0.963], ["O", 0.9707, 0.7521, 0.9144], ["B", 0.6282, 0.6659, 0.8621], ["N", 0.1685, 0.7037, 0.8103], ["B", 0.1166, 0.9473, 0.7131], ["Al", 0.4059, 0.6071, 0.882], ["O", 0.6545, 0.826, 0.635], ["N", 0.4538, 0.1728, 0.7369], ["Al", 0.6442, 0.6605, 0.6538], ["Al", 0.5933, 0.6396, 0.7111], ["B", 0.6, 0.2306, 0.7499], ["B", 0.9237, 0.0425, 0.7831], ["N", 0.8853, 0.5886, 0.8062], ["O", 0.6579, 0.3171, 0.9645], ["O", 0.434, 0.8681, 0.718], ["B", 0.3132, 0.3887, 0.7992], ["O", 0.4072, 0.6957, 0.9147], ["O", 0.5961, 0.7666, 0.874], ["Al", 0.1735, 0.5825, 0.781], ["O", 0.0959, 0.1994, 0.9127], ["O", 0.7199, 0.2561, 0.8214], ["B", 0.6737, 0.3353, 0.9344], ["O", 0.6671, 0.9706, 0.9212], ["O", 0.7783, 0.4577, 0.9224], ["O", 0.7296, 0.7006, 0.9215], ["B", 0.8584, 0.4606, 0.6911], ["Al", 0.215, 0.1846, 0.7568], ["B", 0.1042, 0.8165, 0.8951], ["N", 0.4142, 0.1919, 0.8747], ["B", 0.3201, 0.0313, 0.8782], ["Al", 0.2403, 0.7609, 0.7192], ["O", 0.8102, 0.6817, 0.6378], ["Al", 0.1922, 0.4242, 0.8477], ["O", 0.0232, 0.0199, 0.9619], ["O", 0.1421, 0.8164, 0.6357], ["N", 0.3194, 0.3779, 0.829], ["O", 0.9321, 0.1408, 0.7229], ["N", 0.0993, 0.1767, 0.6812], ["Al", 0.438, 0.347, 0.8524], ["O", 0.1136, 0.0578, 0.7291], ["N", 0.0212, 0.3296, 0.8313], ["O", 0.3407, 0.9443, 0.8586], ["O", 0.0282, 0.5133, 0.6378], ["O", 0.8191, 0.667, 0.9656], ["B", 0.0257, 0.6565, 0.8107], ["B", 0.3827, 0.3298, 0.9499], ["Al", 0.7887, 0.1612, 0.7123], ["N", 0.1289, 0.3523, 0.9639], ["B", 0.6978, 0.0536, 0.9471], ["O", 0.1718, 0.3293, 0.6365], ["O", 0.7701, 0.0662, 0.8608], ["O", 0.7704, 0.6876, 0.728], ["N", 0.327, 0.1851, 0.9608], ["O", 0.1804, 0.7033, 0.6836], ["O", 0.096, 0.7233, 0.8746], ["O", 0.8743, 0.9025, 0.779], ["N", 0.6078, 0.7943, 0.7412], ["O", 0.1717, 0.8732, 0.7272], ["Al", 0.7053, 0.1959, 0.6592], ["O", 0.5109, 0.4911, 0.6347], ["N", 0.0626, 0.9228, 0.6838], ["Al", 0.8359, 0.1952, 0.8349], ["O", 0.5727, 0.2236, 0.9173], ["O", 0.3426, 0.6767, 0.6373], ["N", 0.9972, 0.5071, 0.9636], ["O", 0.1874, 0.4407, 0.6814], ["N", 0.2111, 0.9617, 0.9023], ["Al", 0.5359, 0.4337, 0.7625], ["B", 0.0585, 0.0371, 0.6672], ["B", 0.1499, 0.3134, 0.6667], ["O", 0.5593, 0.9912, 0.9627], ["B", 0.8625, 0.7909, 0.9084], ["O", 0.6767, 0.3026, 0.8701], ["O", 0.0145, 0.013, 0.638], ["O", 0.6386, 0.5998, 0.7841], ["B", 0.6669, 0.313, 0.8401], ["N", 0.4988, 0.0144, 0.6409], ["O", 0.2367, 0.6242, 0.7429], ["Al", 0.2829, 0.4793, 0.7417], ["O", 0.9918, 0.4292, 0.7741], ["N", 0.6617, 0.7862, 0.9643], ["B", 0.7531, 0.1281, 0.7702], ["B", 0.2264, 0.317, 0.9071], ["O", 0.2952, 0.6262, 0.8551], ["N", 0.8314, 0.1452, 0.96], ["Al", 0.5391, 0.3685, 0.6597], ["N", 0.8958, 0.6017, 0.6924], ["Al", 0.2388, 0.7584, 0.8498], ["B", 0.7289, 0.7166, 0.9512], ["B", 0.555, 0.239, 0.8876], ["O", 0.8831, 0.9056, 0.8935], ["O", 0.3522, 0.3601, 0.9224], ["O", 0.1604, 0.8564, 0.9628], ["B", 0.0707, 0.1743, 0.7137], ["O", 0.8223, 0.1766, 0.6357], ["O", 0.676, 0.0428, 0.684], ["O", 0.5191, 0.5283, 0.8707], ["O", 0.6022, 0.3948, 0.8304], ["O", 0.1617, 0.5275, 0.9263], ["Al", 0.0456, 0.7533, 0.6685], ["N", 0.839, 0.1155, 0.7903], ["O", 0.1862, 0.2974, 0.7312], ["B", 0.0889, 0.4563, 0.9522], ["O", 0.4617, 0.5048, 0.7351], ["N", 0.8083, 0.3196, 0.6909], ["O", 0.569, 0.7338, 0.6815], ["Al", 0.5252, 0.8126, 0.9441], ["O", 0.604, 0.52, 0.6833], ["O", 0.662, 0.3299, 0.6378], ["N", 0.4751, 0.1824, 0.6791], ["O", 0.3674, 0.1621, 0.6352], ["O", 0.0708, 0.1479, 0.7826], ["O", 0.9318, 0.6127, 0.7451], ["Al", 0.5697, 0.8859, 0.6625], ["B", 0.4566, 0.1656, 0.7084], ["Al", 0.0386, 0.3063, 0.7927], ["O", 0.4766, 0.4581, 0.9652], ["B", 0.2941, 0.6307, 0.9356], ["Al", 0.0121, 0.1738, 0.9466], ["N", 0.2438, 0.4546, 0.7827]]}, "definitions": "The barrier for holes is the channel's valence edge less the insulator's, and that for electrons is the insulator's conduction edge less the channel's. By our own rule, the glass's valence edge passes over one filled level for every 20 anions, which in oxides usually puts it 0.2 to 0.7 eV under the highest, and with nitrogen can put it further. Its conduction edge passes over up to as many empty levels that are spread over fewer than ten atoms.", "run_times": ["r²SCAN and HSE06 on the channel's crystal (8 atoms): 8 s on 16 vCPUs (Intel Xeon).", "melt, quench and vibrations of the glass with PET-MAD, 6 runs (134 atoms): 3,518 to 6,356 s each on 4 vCPUs (AMD EPYC).", "r²SCAN relaxation of the glass in the DFT code, 6 runs (134 atoms): 129 to 418 s each on 16 vCPUs (AMD EPYC, Intel Xeon).", "levels of the glass in the DFT code, once with HSE06 and twice with dielectric-dependent PBE0, 6 runs (134 atoms): 173 to 423 s each on 16 vCPUs (AMD EPYC, Intel Xeon).", "melt and quench of the insulator on the channel with PET-MAD, 10 runs (303 atoms): 1,075 to 1,946 s each on 16 vCPUs (AMD EPYC, Intel Xeon).", "r²SCAN relaxation of the stack in the DFT code, 10 runs (399 atoms): 224 to 490 s each on 16 vCPUs (Intel Xeon)."]}